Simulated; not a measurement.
{"material": "La₄Rh₃ on 3C-SiC(001)", "family": "contacts to silicon carbide", "design": {"semiconductor": "3C-SiC", "face": "(001)", "contact": "La4Rh3"}, "name": "La₄Rh₃ on 3C-SiC(001)", "semiconductor": "3C-SiC", "semiconductor_face": "(001)", "contact": "La4Rh3", "contact_structure": "relaxed from COD 1541074", "contact_space_group": "I-43d", "spin": "none, so any magnetic order is left out", "terminating_element": null, "segregated_element": null, "method": "Periodic cells of alternating semiconductor and contact, each with two interfaces and its own orientation of the contact, which takes the strain. The learned potential PET-MAD chose each cell's endings and arrangement. Our DFT code then relaxed all but the semiconductor's middle in r²SCAN (PAW, 480 eV). A barrier joins r²SCAN's Fermi level to the bulk's HSE06 band edges through the electrostatic potential in that middle, with spin–orbit coupling in the valence edge. It and the interface energy are means of the cell's two interfaces. The interface energy is against the bulk semiconductor and the strained contact, whose strain energy is the learned potential's, at the chemical potentials given, which are in the middle of any range that is left free, and against the pure element for any added atoms. That with no reservoir has each cell at the potentials that favour it least, of those that the two crystals allow. A relaxation has settled once its forces are under 0.12 eV/Å and the next step promises under 0.03 eV, or once they are under 0.35 eV/Å and two steps have gained under 0.03 eV.", "check_against_measurements": {"summary": "This method failed its comparison with measurements on such contacts. Against 8 published barriers of cleanly laid or reacted contacts on bare 6H-SiC, it was 0.39 eV off (root mean square), and 0.18 eV too high on average. Seven more, on oxygen-covered 3C-SiC, were 0.71 eV too low. Over all 15, the difference between two contacts was 0.51 eV off, which is worse than the 0.41 eV of predicting none, and had the right sign in only 12 of 23 pairs that differ by 0.2 eV or more. Most compounds, and interface energies, are unchecked. The calculated gaps are 0.11 to 0.14 eV under the measured ones in Hara's thesis (Kyoto University). So these values are this method's, and aren't known to be a real contact's.", "properties": {}}, "notes": ["every interface is clean and at 0 K; the search lets the outer 3 to 4 Å of each crystal mix, which for a reactive metal can take up most or all of the contact, as that may be only 11 Å thick", "the search is short and can miss the lowest arrangement, and the barriers have no image lowering or band bending", "the k-mesh is shifted to leave out the zone's centre, so states at a band's very edge aren't sampled; a negative barrier means that the Fermi level lies in the band, and its size is rough", "VASP supplied the band edges' small steps from the k-mesh to the true extrema, and the spin–orbit shift"], "electron_barrier_eV": 0.65, "hole_barrier_eV": 1.58, "hse06_band_gap_eV": 2.22, "interface_energy_J_per_m2": 1.43, "interface_energy_with_no_reservoir_J_per_m2": 1.83, "values_are": "means over the cells", "cells_without_a_result": 0, "barrier_standard_error_eV": 0.2, "barrier_standard_error_is": "from these cells' scatter", "chemical_potentials_against_the_elements_eV": {"Si": -0.36, "C": -0.36, "La": -0.65, "Rh": -0.87}, "cells": [{"contact_face": "(100)", "contact_strains_percent": [-3.2, -3.2], "area_angstrom2": 75.8, "formula": "C88La28Rh21Si98", "electron_barrier_eV": 0.85, "hole_barrier_eV": 1.37, "interface_energy_J_per_m2": 1.42, "k_mesh": [4, 4, 1], "largest_force_eV_per_angstrom": 0.104, "relaxation_settled": true, "thickest_mixed_layer_angstrom": 0.0, "contact_atoms": 49, "contact_atoms_over_3.6_angstrom_from_the_semiconductors": 32, "structure_from_the_learned_potential": {"lattice_angstrom": [[6.157, 6.157, 0.0], [-6.157, 6.157, 0.0], [-0.892, 2.044, 43.358]], "species": ["La", "La", "Rh", "La", "La", "La", "La", "Rh", "Si", "Rh", "Rh", "Si", "Si", "Si", "Si", "Si", "Si", "Si", "Si", "C", "C", "C", "C", "C", "C", "C", "C", "Si", "Si", "Si", "Si", "Si", "Si", "Si", "Si", "C", "C", "C", "C", "C", "C", "C", "C", "Si", "Si", "Si", "Si", "Si", "Si", "Si", "Si", "C", "C", "C", "C", "C", "C", "C", "C", "Si", "Si", "Si", "Si", "Si", "Si", "Si", "Si", "C", "C", "C", "C", "C", "C", "C", "C", "Si", "Si", "Si", "Si", "Si", "Si", "Si", "Si", "C", "C", "C", "C", "C", "C", "C", "C", "Si", "Si", "Si", "Si", "Si", "Si", "Si", "Si", "C", "C", "C", "C", "C", "C", "C", "C", "Si", "Si", "Si", "Si", "Si", "Si", "Si", "Si", "C", "C", "C", "C", "C", "C", "C", "C", "Si", "Si", "Si", "Si", "Si", "Si", "Si", "Si", "C", "C", "C", "C", "C", "C", "C", "C", "Si", "Si", "Si", "Si", "Si", "Si", "Si", "Si", "C", "C", "C", "C", "C", "C", "C", "C", "Si", "Si", "Si", "Si", "Si", "Si", "Si", "Si", "C", "C", "C", "C", "C", "C", "C", "C", "Si", "Si", "Si", "Si", "Si", "Si", "Si", "Si", "C", "C", "C", "C", "C", "C", "C", "C", "Si", "Si", "Si", "Si", "Si", "Si", "Si", "Si", "Si", "Rh", "Rh", "Rh", "La", "La", "La", "La", "La", "La", "Rh", "Rh", "La", "La", "Rh", "La", "La", "Rh", "Rh", "La", "La", "Rh", "La", "La", "Rh", "Rh", "La", "La", "Rh", "La", "La", "Rh", "Rh", "La", "La", "Rh", "La", "La", "Rh", "Rh"], "cartesian_positions_angstrom": [[4.132, 6.932, -17.602], [1.994, 9.887, -17.239], [-0.309, 11.349, -16.278], [-1.638, 9.145, -15.355], [-4.696, 7.219, -15.266], [-1.389, 3.853, -15.036], [1.515, 7.074, -14.978], [-1.606, 6.401, -14.371], [4.704, 6.29, -14.348], [1.559, 3.464, -14.282], [1.509, 9.721, -14.278], [-3.202, 6.166, -12.579], [-0.148, 9.25, -12.587], [-3.006, 3.089, -12.565], [-2.976, 9.242, -12.546], [0.005, 6.143, -12.549], [-5.95, 6.169, -12.538], [2.944, 6.117, -12.53], [-0.042, 3.072, -12.508], [3.081, 7.692, -11.466], [-0.004, 7.708, -11.461], [-3.086, 4.624, -11.446], [-0.003, 10.782, -11.46], [-3.085, 7.703, -11.438], [3.084, 4.614, -11.423], [0.013, 1.534, -11.422], [-0.009, 4.621, -11.421], [1.532, 7.702, -10.369], [4.618, 7.688, -10.362], [-1.54, 7.693, -10.364], [1.536, 10.773, -10.361], [-1.531, 10.79, -10.358], [-1.55, 4.625, -10.352], [1.533, 4.619, -10.344], [-4.608, 7.706, -10.342], [-1.548, 3.076, -9.271], [-1.536, 9.242, -9.276], [1.543, 9.235, -9.271], [1.536, 6.164, -9.264], [-4.616, 6.158, -9.262], [4.616, 6.161, -9.256], [-1.544, 6.162, -9.263], [1.544, 3.084, -9.253], [0.0, 9.236, -8.18], [3.076, 6.168, -8.17], [-6.155, 6.157, -8.169], [-0.006, 6.162, -8.172], [3.077, 9.238, -8.172], [-0.004, 3.077, -8.175], [-3.078, 6.161, -8.169], [-3.071, 9.245, -8.172], [0.002, 10.771, -7.081], [0.002, 4.617, -7.083], [-0.0, 1.541, -7.078], [0.001, 7.702, -7.081], [3.079, 7.704, -7.077], [-3.077, 4.621, -7.079], [3.077, 4.626, -7.08], [-3.082, 7.704, -7.083], [1.539, 4.62, -5.988], [-1.537, 4.62, -5.99], [4.618, 7.697, -5.988], [1.541, 10.775, -5.988], [1.54, 7.699, -5.99], [-1.538, 10.776, -5.992], [1.54, 1.539, -5.989], [-1.542, 7.698, -5.994], [-1.539, 3.08, -4.901], [-1.54, 6.16, -4.902], [-4.618, 6.158, -4.9], [1.539, 3.078, -4.902], [1.539, 6.16, -4.9], [1.538, 9.236, -4.9], [-1.54, 9.236, -4.903], [4.618, 6.156, -4.9], [0.0, 0.0, -3.81], [0.0, 3.079, -3.81], [-3.079, 3.079, -3.81], [-3.079, 6.157, -3.81], [3.079, 3.079, -3.81], [3.079, 6.157, -3.81], [0.0, 6.157, -3.81], [0.0, 9.236, -3.81], [0.0, 1.539, -2.721], [0.0, 4.618, -2.721], [-3.079, 4.618, -2.721], [-3.079, 7.696, -2.721], [3.079, 4.618, -2.721], [3.079, 7.696, -2.721], [0.0, 7.696, -2.721], [0.0, 10.775, -2.721], [1.539, 10.775, -1.633], [1.539, 1.539, -1.633], [4.618, 7.696, -1.633], [-1.539, 4.618, -1.633], [-1.539, 7.696, -1.633], [4.618, 4.618, -1.633], [1.539, 4.618, -1.633], [1.539, 7.696, -1.633], [-4.618, 6.157, -0.544], [1.539, 3.079, -0.544], [-1.539, 3.079, -0.544], [-1.539, 6.157, -0.544], [-1.539, 9.236, -0.544], [4.618, 6.157, -0.544], [1.539, 6.157, -0.544], [1.539, 9.236, -0.544], [-3.079, 3.079, 0.544], [-3.079, 6.157, 0.544], [0.0, 0.0, 0.544], [0.0, 3.079, 0.544], [0.0, 6.157, 0.544], [0.0, 9.236, 0.544], [3.079, 3.079, 0.544], [3.079, 6.157, 0.544], [-3.079, 4.618, 1.633], [-3.079, 7.696, 1.633], [0.0, 1.539, 1.633], [0.0, 4.618, 1.633], [0.0, 7.696, 1.633], [0.0, 10.775, 1.633], [3.079, 4.618, 1.633], [3.079, 7.696, 1.633], [4.618, 7.696, 2.721], [-1.539, 4.618, 2.721], [-4.618, 4.618, 2.721], [1.539, 1.539, 2.721], [1.539, 4.618, 2.721], [1.539, 7.696, 2.721], [-1.539, 7.696, 2.721], [4.618, 4.618, 2.721], [-1.539, 3.079, 3.81], [-1.539, 6.157, 3.81], [-4.618, 6.157, 3.81], [1.539, 3.079, 3.81], [1.539, 6.157, 3.81], [1.539, 9.236, 3.81], [-1.539, 9.236, 3.81], [4.618, 6.157, 3.81], [0.003, -0.004, 4.894], [-0.003, 3.075, 4.896], [-3.076, 3.073, 4.895], [-3.078, 6.154, 4.892], [3.082, 3.07, 4.893], [3.078, 6.155, 4.894], [-0.002, 6.158, 4.895], [-0.002, 9.234, 4.894], [0.002, 4.617, 5.982], [0.002, 7.693, 5.986], [-0.002, 1.535, 5.986], [3.078, 7.69, 5.988], [-3.079, 4.612, 5.981], [-3.08, 7.689, 5.984], [3.082, 4.612, 5.98], [0.003, 10.77, 5.988], [4.617, 7.688, 7.079], [-4.617, 7.7, 7.078], [1.542, 4.609, 7.07], [-4.614, 4.616, 7.081], [-1.539, 7.698, 7.075], [-1.539, 4.62, 7.075], [4.621, 4.616, 7.075], [1.538, 7.695, 7.075], [-1.543, 3.074, 8.158], [1.536, 6.15, 8.154], [-4.619, 6.159, 8.163], [-1.543, 9.239, 8.166], [1.544, 3.08, 8.169], [1.537, 9.23, 8.171], [-1.538, 6.161, 8.171], [4.62, 6.147, 8.17], [-3.072, 3.069, 9.251], [-0.005, 3.066, 9.244], [-3.084, 6.165, 9.252], [0.01, 6.15, 9.254], [3.073, 6.143, 9.254], [-0.01, 9.242, 9.261], [-3.071, 9.23, 9.266], [-6.15, 6.154, 9.263], [-3.075, 4.619, 10.317], [0.01, 4.604, 10.337], [3.089, 7.678, 10.333], [0.003, 7.69, 10.338], [-0.0, 1.543, 10.348], [-0.001, 10.771, 10.357], [3.086, 4.615, 10.366], [-3.078, 7.692, 10.355], [-1.528, 4.67, 11.413], [1.561, 7.819, 11.408], [1.544, 4.443, 11.446], [-4.599, 4.593, 11.445], [-1.529, 7.592, 11.451], [4.619, 7.574, 11.462], [1.536, 1.648, 11.478], [4.621, 4.747, 11.494], [1.44, 6.134, 13.217], [-1.88, 3.061, 13.189], [-1.91, 9.213, 13.204], [-4.905, 6.209, 13.26], [0.676, 9.248, 13.92], [-2.348, 6.046, 13.94], [0.515, 3.132, 14.115], [4.558, 6.203, 14.258], [-2.134, 8.823, 16.201], [0.899, 6.529, 16.479], [0.589, 9.458, 16.795], [-1.904, 6.024, 16.818], [-4.829, 6.109, 16.848], [-2.637, 3.236, 16.659], [-0.786, 1.446, 17.288], [4.051, 5.301, 18.496], [0.884, 3.382, 18.438], [1.527, 6.148, 19.298], [-3.028, 8.089, 18.745], [-1.436, 5.96, 19.591], [0.176, 8.937, 19.438], [-3.866, 4.55, 19.334], [-5.424, 6.607, 20.775], [-2.414, 2.233, 20.157], [-0.001, 3.625, 21.128], [4.403, 5.483, 21.247], [1.455, 6.016, 22.107], [-2.992, 9.071, 21.626], [-0.95, 7.438, 22.918], [-2.269, 4.97, 22.635], [0.812, 9.608, 22.863], [-4.252, 6.722, 23.485], [3.597, 8.108, 22.92], [4.467, 5.739, 24.134], [0.158, 2.619, 23.931], [2.154, 4.298, 24.914], [0.517, 6.284, 25.606], [-2.406, 8.371, 25.429], [0.291, 9.229, 25.508], [-2.213, 5.55, 25.395]]}, "structure_relaxed_in_r2scan": {"lattice_angstrom": [[6.157, 6.157, 0.0], [-6.157, 6.157, 0.0], [-0.923, 2.072, 43.556]], "species": ["La", "La", "Rh", "La", "La", "La", "La", "Rh", "Si", "Rh", "Rh", "Si", "Si", "Si", "Si", "Si", "Si", "Si", "Si", "C", "C", "C", "C", "C", "C", "C", "C", "Si", "Si", "Si", "Si", "Si", "Si", "Si", "Si", "C", "C", "C", "C", "C", "C", "C", "C", "Si", "Si", "Si", "Si", "Si", "Si", "Si", "Si", "C", "C", "C", "C", "C", "C", "C", "C", "Si", "Si", "Si", "Si", "Si", "Si", "Si", "Si", "C", "C", "C", "C", "C", "C", "C", "C", "Si", "Si", "Si", "Si", "Si", "Si", "Si", "Si", "C", "C", "C", "C", "C", "C", "C", "C", "Si", "Si", "Si", "Si", "Si", "Si", "Si", "Si", "C", "C", "C", "C", "C", "C", "C", "C", "Si", "Si", "Si", "Si", "Si", "Si", "Si", "Si", "C", "C", "C", "C", "C", "C", "C", "C", "Si", "Si", "Si", "Si", "Si", "Si", "Si", "Si", "C", "C", "C", "C", "C", "C", "C", "C", "Si", "Si", "Si", "Si", "Si", "Si", "Si", "Si", "C", "C", "C", "C", "C", "C", "C", "C", "Si", "Si", "Si", "Si", "Si", "Si", "Si", "Si", "C", "C", "C", "C", "C", "C", "C", "C", "Si", "Si", "Si", "Si", "Si", "Si", "Si", "Si", "C", "C", "C", "C", "C", "C", "C", "C", "Si", "Si", "Si", "Si", "Si", "Si", "Si", "Si", "Si", "Rh", "Rh", "Rh", "La", "La", "La", "La", "La", "La", "Rh", "Rh", "La", "La", "Rh", "La", "La", "Rh", "Rh", "La", "La", "Rh", "La", "La", "Rh", "Rh", "La", "La", "Rh", "La", "La", "Rh", "Rh", "La", "La", "Rh", "La", "La", "Rh", "Rh"], "cartesian_positions_angstrom": [[4.14, 6.914, -17.582], [1.898, 9.898, -16.991], [-0.463, 11.24, -16.217], [-1.577, 8.897, -15.402], [-4.784, 7.162, -15.228], [-1.316, 3.828, -15.068], [1.634, 6.984, -14.94], [-1.556, 6.315, -14.335], [4.665, 6.219, -14.282], [1.572, 3.415, -14.287], [1.526, 9.702, -14.274], [-3.22, 6.158, -12.588], [-0.174, 9.237, -12.576], [-2.931, 3.072, -12.559], [-2.938, 9.223, -12.553], [0.066, 6.141, -12.526], [-5.96, 6.166, -12.498], [2.921, 6.108, -12.458], [-0.097, 3.061, -12.492], [3.08, 7.693, -11.44], [0.005, 7.705, -11.444], [-3.088, 4.618, -11.454], [-0.001, 10.768, -11.444], [-3.088, 7.691, -11.443], [3.085, 4.588, -11.41], [0.01, 1.538, -11.402], [-0.004, 4.613, -11.411], [1.534, 7.713, -10.349], [4.619, 7.685, -10.343], [-1.544, 7.684, -10.36], [1.54, 10.757, -10.356], [-1.53, 10.78, -10.341], [-1.554, 4.628, -10.348], [1.538, 4.598, -10.332], [-4.605, 7.71, -10.334], [-1.548, 3.077, -9.263], [-1.533, 9.231, -9.265], [1.54, 9.237, -9.252], [1.54, 6.156, -9.267], [-4.615, 6.153, -9.266], [4.616, 6.156, -9.253], [-1.543, 6.158, -9.258], [1.539, 3.077, -9.236], [-0.0, 9.232, -8.165], [3.076, 6.159, -8.168], [-6.153, 6.154, -8.171], [0.0, 6.16, -8.173], [3.078, 9.236, -8.164], [-0.008, 3.08, -8.165], [-3.081, 6.154, -8.169], [-3.071, 9.234, -8.166], [-0.003, 10.774, -7.079], [0.002, 4.622, -7.08], [0.0, 1.536, -7.082], [-0.0, 7.693, -7.076], [3.081, 7.695, -7.077], [-3.077, 4.618, -7.076], [3.078, 4.618, -7.081], [-3.082, 7.694, -7.08], [1.541, 4.617, -5.989], [-1.538, 4.618, -5.989], [4.62, 7.696, -5.989], [1.538, 10.772, -5.99], [1.541, 7.696, -5.989], [-1.542, 10.774, -5.988], [1.537, 1.539, -5.988], [-1.542, 7.695, -5.99], [-1.539, 3.078, -4.899], [-1.539, 6.157, -4.9], [-4.618, 6.155, -4.9], [1.539, 3.078, -4.899], [1.539, 6.157, -4.9], [1.539, 9.235, -4.899], [-1.539, 9.234, -4.899], [4.618, 6.157, -4.9], [0.0, 0.0, -3.81], [0.0, 3.079, -3.81], [-3.079, 3.079, -3.81], [-3.079, 6.157, -3.81], [3.079, 3.079, -3.81], [3.079, 6.157, -3.81], [0.0, 6.157, -3.81], [0.0, 9.236, -3.81], [0.0, 1.539, -2.721], [0.0, 4.618, -2.721], [-3.079, 4.618, -2.721], [-3.079, 7.696, -2.721], [3.079, 4.618, -2.721], [3.079, 7.696, -2.721], [0.0, 7.696, -2.721], [0.0, 10.775, -2.721], [1.539, 10.775, -1.633], [1.539, 1.539, -1.633], [4.618, 7.696, -1.633], [-1.539, 4.618, -1.633], [-1.539, 7.696, -1.633], [4.618, 4.618, -1.633], [1.539, 4.618, -1.633], [1.539, 7.696, -1.633], [-4.618, 6.157, -0.544], [1.539, 3.079, -0.544], [-1.539, 3.079, -0.544], [-1.539, 6.157, -0.544], [-1.539, 9.236, -0.544], [4.618, 6.157, -0.544], [1.539, 6.157, -0.544], [1.539, 9.236, -0.544], [-3.079, 3.079, 0.544], [-3.079, 6.157, 0.544], [0.0, 0.0, 0.544], [0.0, 3.079, 0.544], [0.0, 6.157, 0.544], [0.0, 9.236, 0.544], [3.079, 3.079, 0.544], [3.079, 6.157, 0.544], [-3.079, 4.618, 1.633], [-3.079, 7.696, 1.633], [0.0, 1.539, 1.633], [0.0, 4.618, 1.633], [0.0, 7.696, 1.633], [0.0, 10.775, 1.633], [3.079, 4.618, 1.633], [3.079, 7.696, 1.633], [4.618, 7.696, 2.721], [-1.539, 4.618, 2.721], [-4.618, 4.618, 2.721], [1.539, 1.539, 2.721], [1.539, 4.618, 2.721], [1.539, 7.696, 2.721], [-1.539, 7.696, 2.721], [4.618, 4.618, 2.721], [-1.539, 3.079, 3.81], [-1.539, 6.157, 3.81], [-4.618, 6.157, 3.81], [1.539, 3.079, 3.81], [1.539, 6.157, 3.81], [1.539, 9.236, 3.81], [-1.539, 9.236, 3.81], [4.618, 6.157, 3.81], [0.001, -0.001, 4.9], [-0.001, 3.079, 4.9], [-3.078, 3.079, 4.9], [-3.079, 6.156, 4.9], [3.079, 3.08, 4.9], [3.078, 6.158, 4.9], [0.001, 6.157, 4.9], [-0.0, 9.235, 4.9], [0.004, 4.618, 5.99], [-0.0, 7.697, 5.99], [0.004, 1.539, 5.988], [3.077, 7.698, 5.99], [-3.079, 4.618, 5.99], [-3.076, 7.696, 5.986], [3.08, 4.619, 5.989], [0.0, 10.774, 5.99], [4.62, 7.694, 7.075], [-4.613, 7.699, 7.079], [1.543, 4.612, 7.081], [-4.618, 4.618, 7.081], [-1.539, 7.696, 7.079], [-1.539, 4.621, 7.076], [4.618, 4.621, 7.081], [1.538, 7.7, 7.081], [-1.535, 3.08, 8.158], [1.542, 6.155, 8.161], [-4.616, 6.16, 8.164], [-1.542, 9.235, 8.164], [1.549, 3.076, 8.178], [1.536, 9.239, 8.177], [-1.541, 6.159, 8.173], [4.62, 6.159, 8.175], [-3.063, 3.084, 9.248], [-0.006, 3.074, 9.252], [-3.089, 6.17, 9.263], [0.012, 6.157, 9.249], [3.071, 6.152, 9.255], [-0.019, 9.244, 9.26], [-3.059, 9.235, 9.273], [-6.144, 6.164, 9.261], [-3.072, 4.624, 10.335], [0.012, 4.617, 10.333], [3.092, 7.695, 10.319], [0.001, 7.694, 10.334], [0.003, 1.548, 10.343], [-0.006, 10.78, 10.345], [3.094, 4.619, 10.359], [-3.081, 7.703, 10.374], [-1.52, 4.735, 11.426], [1.563, 7.878, 11.373], [1.554, 4.44, 11.416], [-4.614, 4.541, 11.43], [-1.518, 7.522, 11.458], [4.618, 7.537, 11.445], [1.524, 1.668, 11.49], [4.625, 4.826, 11.486], [1.548, 6.16, 13.208], [-1.826, 3.053, 13.224], [-1.633, 9.231, 13.291], [-4.82, 6.188, 13.267], [1.024, 9.212, 13.984], [-2.289, 6.068, 13.968], [0.519, 3.288, 14.079], [4.836, 6.276, 14.188], [-2.074, 9.144, 15.707], [0.934, 6.579, 16.353], [0.753, 9.516, 16.825], [-1.839, 6.155, 16.722], [-4.696, 6.199, 16.944], [-2.537, 3.227, 16.714], [-0.806, 1.349, 17.56], [4.029, 5.238, 18.584], [0.936, 3.37, 18.533], [1.5, 6.275, 19.088], [-2.8, 8.376, 18.488], [-1.586, 5.933, 19.5], [0.186, 8.862, 19.485], [-3.847, 4.4, 19.46], [-5.415, 6.472, 20.856], [-2.321, 2.156, 20.424], [0.053, 3.461, 21.267], [4.605, 5.213, 21.378], [1.442, 5.836, 21.96], [-2.938, 8.995, 21.639], [-0.838, 7.372, 22.459], [-2.31, 5.053, 22.802], [0.74, 9.488, 23.122], [-4.619, 6.291, 23.791], [3.325, 8.167, 23.246], [4.402, 5.743, 24.294], [0.151, 2.563, 24.02], [2.15, 4.24, 24.904], [0.607, 6.272, 25.694], [-2.424, 8.205, 25.33], [0.139, 9.316, 25.884], [-2.186, 5.454, 25.628]]}}, {"contact_face": "(100)", "contact_strains_percent": [-3.2, -3.2], "area_angstrom2": 75.8, "formula": "C72La28Rh22Si81", "electron_barrier_eV": 0.44, "hole_barrier_eV": 1.78, "interface_energy_J_per_m2": 1.43, "rough_electron_barriers_at_the_semiconductors_upper_and_lower_faces_from_the_field_in_its_middle_eV": [0.53, 0.36], "k_mesh": [4, 4, 1], "largest_force_eV_per_angstrom": 0.081, "relaxation_settled": true, "thickest_mixed_layer_angstrom": 0.5, "contact_atoms": 50, "contact_atoms_over_3.6_angstrom_from_the_semiconductors": 33, "structure_from_the_learned_potential": {"lattice_angstrom": [[6.157, 6.157, 0.0], [-6.157, 6.157, 0.0], [4.426, -1.191, 38.584]], "species": ["Rh", "Rh", "La", "La", "La", "La", "La", "La", "Rh", "Rh", "Rh", "Rh", "Si", "Si", "Si", "Si", "Si", "Si", "Si", "Si", "C", "C", "C", "C", "C", "C", "C", "C", "Si", "Si", "Si", "Si", "Si", "Si", "Si", "Si", "C", "C", "C", "C", "C", "C", "C", "C", "Si", "Si", "Si", "Si", "Si", "Si", "Si", "Si", "C", "C", "C", "C", "C", "C", "C", "C", "Si", "Si", "Si", "Si", "Si", "Si", "Si", "Si", "C", "C", "C", "C", "C", "C", "C", "C", "Si", "Si", "Si", "Si", "Si", "Si", "Si", "Si", "C", "C", "C", "C", "C", "C", "C", "C", "Si", "Si", "Si", "Si", "Si", "Si", "Si", "Si", "C", "C", "C", "C", "C", "C", "C", "C", "Si", "Si", "Si", "Si", "Si", "Si", "Si", "Si", "C", "C", "C", "C", "C", "C", "C", "C", "Si", "Si", "Si", "Si", "Si", "Si", "Si", "Si", "C", "C", "C", "C", "C", "C", "C", "C", "Si", "Si", "Si", "Si", "Si", "Si", "Si", "Si", "C", "C", "C", "C", "C", "C", "C", "C", "Si", "Si", "Si", "Si", "Si", "Si", "Si", "Si", "Rh", "Si", "Rh", "Rh", "Rh", "La", "La", "La", "La", "La", "La", "Rh", "Rh", "La", "La", "Rh", "La", "La", "Rh", "Rh", "La", "La", "Rh", "La", "La", "Rh", "Rh", "La", "La", "Rh", "La", "La", "Rh", "Rh", "La", "La", "Rh", "La", "La"], "cartesian_positions_angstrom": [[-4.286, 7.726, -15.232], [0.52, 9.216, -15.4], [-3.169, 3.978, -15.029], [6.006, 6.041, -14.47], [2.771, 6.728, -13.049], [-3.067, 7.055, -12.88], [0.16, 3.275, -12.776], [0.067, 9.286, -12.555], [3.108, 4.319, -12.251], [-2.932, 4.436, -12.226], [-0.046, 0.247, -11.666], [-0.059, 6.552, -11.738], [4.413, 7.648, -10.399], [1.566, 4.676, -10.41], [-4.524, 4.729, -10.438], [-1.497, 4.685, -10.393], [4.531, 4.705, -10.411], [1.695, 7.625, -10.325], [-4.469, 7.658, -10.315], [-1.705, 7.653, -10.294], [1.515, 9.269, -9.355], [-1.528, 3.086, -9.334], [-1.52, 9.273, -9.32], [1.52, 3.099, -9.304], [4.58, 6.165, -9.212], [1.565, 6.138, -9.192], [-4.589, 6.153, -9.193], [-1.55, 6.144, -9.185], [-3.081, 3.099, -8.22], [-0.007, 3.078, -8.203], [0.004, 9.253, -8.212], [3.078, 3.1, -8.196], [6.15, 6.158, -8.166], [0.007, 6.154, -8.145], [-3.074, 6.15, -8.113], [3.079, 6.154, -8.114], [-0.0, 10.77, -7.09], [0.004, 7.716, -7.096], [-0.003, 1.548, -7.094], [3.074, 7.726, -7.092], [-0.004, 4.604, -7.081], [-3.075, 7.72, -7.084], [-3.081, 4.598, -7.073], [3.079, 4.606, -7.064], [-1.534, 7.71, -5.993], [1.538, 7.711, -5.995], [1.537, 1.548, -5.994], [-1.54, 1.549, -5.996], [1.535, 10.769, -5.989], [-1.539, 4.608, -5.986], [1.535, 4.611, -5.985], [-1.535, 10.771, -5.988], [-1.538, 3.076, -4.894], [-1.539, 6.16, -4.909], [-4.618, 6.159, -4.907], [1.537, 3.077, -4.894], [1.538, 6.162, -4.908], [1.537, 9.238, -4.894], [-1.536, 9.239, -4.894], [4.617, 6.161, -4.906], [0.0, 0.0, -3.81], [0.0, 3.079, -3.81], [-3.079, 3.079, -3.81], [-3.079, 6.157, -3.81], [3.079, 3.079, -3.81], [3.079, 6.157, -3.81], [0.0, 6.157, -3.81], [0.0, 9.236, -3.81], [0.0, 1.539, -2.721], [0.0, 4.618, -2.721], [-3.079, 4.618, -2.721], [-3.079, 7.696, -2.721], [3.079, 4.618, -2.721], [3.079, 7.696, -2.721], [0.0, 7.696, -2.721], [0.0, 10.775, -2.721], [1.539, 10.775, -1.633], [1.539, 1.539, -1.633], [4.618, 7.696, -1.633], [-1.539, 4.618, -1.633], [-1.539, 7.696, -1.633], [4.618, 4.618, -1.633], [1.539, 4.618, -1.633], [1.539, 7.696, -1.633], [-4.618, 6.157, -0.544], [1.539, 3.079, -0.544], [-1.539, 3.079, -0.544], [-1.539, 6.157, -0.544], [-1.539, 9.236, -0.544], [4.618, 6.157, -0.544], [1.539, 6.157, -0.544], [1.539, 9.236, -0.544], [-3.079, 3.079, 0.544], [-3.079, 6.157, 0.544], [0.0, 0.0, 0.544], [0.0, 3.079, 0.544], [0.0, 6.157, 0.544], [0.0, 9.236, 0.544], [3.079, 3.079, 0.544], [3.079, 6.157, 0.544], [-3.079, 4.618, 1.633], [-3.079, 7.696, 1.633], [0.0, 1.539, 1.633], [0.0, 4.618, 1.633], [0.0, 7.696, 1.633], [0.0, 10.775, 1.633], [3.079, 4.618, 1.633], [3.079, 7.696, 1.633], [4.618, 7.696, 2.721], [-1.539, 4.618, 2.721], [-4.618, 4.618, 2.721], [1.539, 1.539, 2.721], [1.539, 4.618, 2.721], [1.539, 7.696, 2.721], [-1.539, 7.696, 2.721], [4.618, 4.618, 2.721], [-1.539, 3.079, 3.81], [-1.539, 6.157, 3.81], [-4.618, 6.157, 3.81], [1.539, 3.079, 3.81], [1.539, 6.157, 3.81], [1.539, 9.236, 3.81], [-1.539, 9.236, 3.81], [4.618, 6.157, 3.81], [-0.01, 0.003, 4.905], [-0.008, 3.067, 4.902], [-3.072, 3.079, 4.902], [-3.076, 6.152, 4.898], [3.083, 3.07, 4.895], [3.09, 6.164, 4.902], [-0.003, 6.15, 4.899], [-0.003, 9.243, 4.899], [0.004, 7.7, 5.976], [3.103, 4.615, 5.971], [-0.018, 4.597, 5.989], [-3.094, 7.685, 5.991], [-3.071, 4.614, 5.997], [3.101, 7.707, 6.004], [-0.012, 10.788, 6.007], [-0.021, 1.533, 6.013], [1.556, 4.591, 7.014], [1.55, 7.712, 7.049], [-1.536, 7.679, 7.055], [-4.616, 4.641, 7.069], [1.515, 1.522, 7.089], [-1.547, 4.6, 7.114], [4.605, 4.614, 7.113], [-1.538, 1.549, 7.147], [1.541, 6.129, 8.048], [1.548, 3.08, 8.118], [1.539, 9.27, 8.127], [-1.539, 6.166, 8.15], [-1.536, 9.189, 8.165], [-4.624, 6.152, 8.214], [4.59, 6.177, 8.253], [-1.549, 3.066, 8.302], [0.042, 6.017, 9.17], [-3.114, 8.988, 9.224], [0.016, 9.287, 9.246], [2.944, 6.138, 9.272], [0.113, 3.401, 9.303], [0.002, 12.061, 9.307], [-3.048, 6.249, 9.31], [-3.178, 3.202, 9.365], [1.311, 7.694, 10.542], [3.316, 4.518, 10.985], [-0.435, 10.569, 11.129], [-2.811, 4.765, 11.176], [1.548, 2.81, 11.343], [-1.48, 1.559, 11.335], [-1.841, 7.802, 11.865], [0.151, 5.021, 11.983], [-4.808, 5.964, 12.398], [1.664, 8.476, 13.117], [3.558, 5.208, 13.994], [-1.616, 1.577, 14.192], [0.507, 6.105, 14.478], [-2.011, 4.451, 14.838], [1.067, 2.654, 14.587], [-3.494, 6.704, 15.248], [-1.081, 8.03, 15.884], [0.622, 11.156, 16.169], [1.966, 8.577, 16.017], [3.793, 4.235, 16.643], [4.341, 7.454, 17.025], [1.332, 5.741, 17.168], [-0.327, 3.588, 17.568], [2.024, 2.105, 18.087], [-2.389, 5.26, 18.488], [-1.116, 7.757, 18.759], [-5.435, 5.745, 18.858], [4.372, 4.514, 19.424], [1.391, 8.867, 19.008], [2.946, 6.755, 20.104], [-0.864, 2.095, 20.344], [0.675, 5.241, 20.714], [2.149, 2.778, 21.056], [-2.362, 4.394, 21.376], [-1.656, 7.737, 21.577], [-4.811, 5.684, 21.554], [-0.051, 9.663, 23.374], [2.205, 8.324, 22.688], [4.105, 5.154, 23.283]]}, "structure_relaxed_in_r2scan": {"lattice_angstrom": [[6.157, 6.157, 0.0], [-6.157, 6.157, 0.0], [4.534, -1.131, 38.775]], "species": ["Rh", "Rh", "La", "La", "La", "La", "La", "La", "Rh", "Rh", "Rh", "Rh", "Si", "Si", "Si", "Si", "Si", "Si", "Si", "Si", "C", "C", "C", "C", "C", "C", "C", "C", "Si", "Si", "Si", "Si", "Si", "Si", "Si", "Si", "C", "C", "C", "C", "C", "C", "C", "C", "Si", "Si", "Si", "Si", "Si", "Si", "Si", "Si", "C", "C", "C", "C", "C", "C", "C", "C", "Si", "Si", "Si", "Si", "Si", "Si", "Si", "Si", "C", "C", "C", "C", "C", "C", "C", "C", "Si", "Si", "Si", "Si", "Si", "Si", "Si", "Si", "C", "C", "C", "C", "C", "C", "C", "C", "Si", "Si", "Si", "Si", "Si", "Si", "Si", "Si", "C", "C", "C", "C", "C", "C", "C", "C", "Si", "Si", "Si", "Si", "Si", "Si", "Si", "Si", "C", "C", "C", "C", "C", "C", "C", "C", "Si", "Si", "Si", "Si", "Si", "Si", "Si", "Si", "C", "C", "C", "C", "C", "C", "C", "C", "Si", "Si", "Si", "Si", "Si", "Si", "Si", "Si", "C", "C", "C", "C", "C", "C", "C", "C", "Si", "Si", "Si", "Si", "Si", "Si", "Si", "Si", "Rh", "Si", "Rh", "Rh", "Rh", "La", "La", "La", "La", "La", "La", "Rh", "Rh", "La", "La", "Rh", "La", "La", "Rh", "Rh", "La", "La", "Rh", "La", "La", "Rh", "Rh", "La", "La", "Rh", "La", "La", "Rh", "Rh", "La", "La", "Rh", "La", "La"], "cartesian_positions_angstrom": [[-4.354, 7.59, -15.331], [0.484, 8.881, -15.199], [-3.284, 3.919, -15.038], [5.944, 5.971, -14.386], [2.603, 6.565, -13.089], [-3.031, 7.278, -12.969], [0.087, 3.299, -12.739], [0.179, 9.195, -12.435], [3.196, 4.234, -12.25], [-2.902, 4.685, -12.263], [-0.006, 0.148, -11.631], [-0.184, 6.254, -11.45], [4.408, 7.6, -10.421], [1.634, 4.702, -10.425], [-4.478, 4.766, -10.426], [-1.679, 4.686, -10.335], [4.545, 4.718, -10.406], [1.745, 7.593, -10.312], [-4.418, 7.651, -10.328], [-1.808, 7.67, -10.289], [1.509, 9.262, -9.374], [-1.534, 3.069, -9.362], [-1.522, 9.275, -9.318], [1.51, 3.107, -9.332], [4.584, 6.158, -9.186], [1.592, 6.126, -9.155], [-4.584, 6.166, -9.161], [-1.545, 6.16, -9.164], [-3.088, 3.088, -8.231], [-0.008, 3.077, -8.223], [0.004, 9.242, -8.218], [3.07, 3.11, -8.206], [6.155, 6.159, -8.155], [0.018, 6.151, -8.138], [-3.078, 6.157, -8.088], [3.094, 6.148, -8.081], [0.002, 10.762, -7.089], [0.009, 7.714, -7.091], [-0.004, 1.557, -7.094], [3.08, 7.73, -7.08], [-0.006, 4.599, -7.083], [-3.077, 7.733, -7.079], [-3.077, 4.591, -7.073], [3.081, 4.598, -7.048], [-1.531, 7.715, -5.994], [1.539, 7.715, -5.991], [1.533, 1.553, -5.994], [-1.533, 1.554, -5.992], [1.534, 10.765, -5.99], [-1.536, 4.605, -5.985], [1.531, 4.604, -5.983], [-1.527, 10.761, -5.984], [-1.538, 3.078, -4.891], [-1.54, 6.163, -4.912], [-4.617, 6.16, -4.91], [1.536, 3.076, -4.892], [1.538, 6.162, -4.91], [1.538, 9.24, -4.892], [-1.535, 9.236, -4.889], [4.617, 6.159, -4.908], [0.0, 0.0, -3.81], [0.0, 3.079, -3.81], [-3.079, 3.079, -3.81], [-3.079, 6.157, -3.81], [3.079, 3.079, -3.81], [3.079, 6.157, -3.81], [0.0, 6.157, -3.81], [0.0, 9.236, -3.81], [0.0, 1.539, -2.721], [0.0, 4.618, -2.721], [-3.079, 4.618, -2.721], [-3.079, 7.696, -2.721], [3.079, 4.618, -2.721], [3.079, 7.696, -2.721], [0.0, 7.696, -2.721], [0.0, 10.775, -2.721], [1.539, 10.775, -1.633], [1.539, 1.539, -1.633], [4.618, 7.696, -1.633], [-1.539, 4.618, -1.633], [-1.539, 7.696, -1.633], [4.618, 4.618, -1.633], [1.539, 4.618, -1.633], [1.539, 7.696, -1.633], [-4.618, 6.157, -0.544], [1.539, 3.079, -0.544], [-1.539, 3.079, -0.544], [-1.539, 6.157, -0.544], [-1.539, 9.236, -0.544], [4.618, 6.157, -0.544], [1.539, 6.157, -0.544], [1.539, 9.236, -0.544], [-3.079, 3.079, 0.544], [-3.079, 6.157, 0.544], [0.0, 0.0, 0.544], [0.0, 3.079, 0.544], [0.0, 6.157, 0.544], [0.0, 9.236, 0.544], [3.079, 3.079, 0.544], [3.079, 6.157, 0.544], [-3.079, 4.618, 1.633], [-3.079, 7.696, 1.633], [0.0, 1.539, 1.633], [0.0, 4.618, 1.633], [0.0, 7.696, 1.633], [0.0, 10.775, 1.633], [3.079, 4.618, 1.633], [3.079, 7.696, 1.633], [4.618, 7.696, 2.721], [-1.539, 4.618, 2.721], [-4.618, 4.618, 2.721], [1.539, 1.539, 2.721], [1.539, 4.618, 2.721], [1.539, 7.696, 2.721], [-1.539, 7.696, 2.721], [4.618, 4.618, 2.721], [-1.539, 3.079, 3.81], [-1.539, 6.157, 3.81], [-4.618, 6.157, 3.81], [1.539, 3.079, 3.81], [1.539, 6.157, 3.81], [1.539, 9.236, 3.81], [-1.539, 9.236, 3.81], [4.618, 6.157, 3.81], [-0.012, 0.005, 4.906], [-0.008, 3.066, 4.899], [-3.071, 3.079, 4.898], [-3.077, 6.156, 4.899], [3.084, 3.068, 4.894], [3.092, 6.163, 4.899], [-0.004, 6.149, 4.896], [-0.005, 9.248, 4.9], [0.002, 7.701, 5.962], [3.107, 4.612, 5.968], [-0.014, 4.596, 5.983], [-3.092, 7.69, 5.987], [-3.071, 4.616, 5.987], [3.107, 7.706, 5.992], [-0.019, 10.794, 6.01], [-0.02, 1.536, 6.005], [1.562, 4.586, 7.003], [1.551, 7.706, 7.026], [-1.534, 7.686, 7.048], [-4.614, 4.649, 7.059], [1.512, 1.523, 7.086], [-1.546, 4.616, 7.105], [4.598, 4.62, 7.13], [-1.534, 1.555, 7.143], [1.55, 6.128, 8.02], [1.546, 3.084, 8.113], [1.538, 9.256, 8.096], [-1.531, 6.177, 8.137], [-1.547, 9.189, 8.174], [-4.616, 6.15, 8.196], [4.594, 6.191, 8.266], [-1.544, 3.084, 8.282], [0.055, 6.034, 9.156], [-3.128, 8.957, 9.234], [0.02, 9.284, 9.217], [2.925, 6.176, 9.27], [0.108, 3.427, 9.298], [0.029, 12.095, 9.333], [-3.039, 6.239, 9.304], [-3.182, 3.219, 9.314], [1.323, 7.748, 10.499], [3.396, 4.562, 10.994], [-0.393, 10.467, 11.14], [-2.879, 4.701, 11.146], [1.649, 2.931, 11.374], [-1.458, 1.577, 11.277], [-2.0, 7.832, 12.003], [0.061, 5.061, 11.953], [-4.883, 5.907, 12.399], [1.607, 8.408, 13.144], [3.601, 5.246, 13.993], [-1.537, 1.587, 14.148], [0.451, 6.136, 14.455], [-2.065, 4.526, 14.908], [1.063, 2.723, 14.589], [-3.459, 6.806, 15.224], [-1.151, 8.186, 16.016], [0.612, 11.327, 16.22], [1.857, 8.833, 16.11], [3.669, 4.377, 16.539], [4.242, 7.521, 17.048], [1.188, 5.74, 17.141], [-0.339, 3.513, 17.736], [1.961, 2.084, 18.242], [-2.409, 5.217, 18.618], [-1.045, 7.578, 18.92], [-5.561, 5.811, 18.995], [4.351, 4.498, 19.425], [1.325, 8.888, 19.072], [2.936, 6.786, 19.996], [-0.96, 2.12, 20.632], [0.752, 5.3, 20.79], [2.076, 2.797, 21.25], [-2.426, 4.528, 21.502], [-1.748, 7.692, 21.746], [-4.865, 5.657, 21.732], [-0.109, 9.488, 23.615], [2.25, 8.327, 22.8], [4.064, 5.002, 23.493]]}}], "notes_on_the_results": {"notes": ["the search could add or remove atoms at the chemical potentials given, as if from a reservoir, and the interface energy includes what that gained; had the two crystals been their only source, with pure elements left over, the same cells would give 1.83 J/m², or less if those elements reacted in turn"]}, "run_times": ["structure search with the learned potential PET-MAD, 2 runs (203 to 235 atoms): 937 to 1,013 s each on 16 vCPUs (AMD EPYC).", "r²SCAN relaxation in our DFT code, 2 runs (203 to 235 atoms): 644 to 650 s each on 16 vCPUs (AMD EPYC, Intel Xeon).", "r²SCAN single point in our DFT code (235 atoms): 1,673 s on 16 vCPUs (AMD EPYC).", "r²SCAN single point in our DFT code (203 atoms): 379 s on 16 vCPUs (Intel Xeon)."]}